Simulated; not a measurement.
{"fragment": "AlH2Br", "formula": "AlH2Br", "face": "D0₂₃-ZrAl₃(110)", "about": "Part of a network of reactions for the thermal atomic layer deposition of ZrAl3 on itself. The slab was cut from the crystal at rev-vdW-DF2's lattice (a = 4.007, c = 17.296 Å), and is 8.6 Å thick, with its lowest 57% of atoms held and Al outermost. In rev-vdW-DF2 it had the lowest surface energy of 26 endings of 5 low-index faces that aren't polar, each in its smallest cell, at chemical potentials midway between those of the film's equilibria with its two neighbouring solids. In rev-vdW-DF2's tests of this slab with Cl, CO and an adatom, a finer k-mesh than the energies' moved an energy of adsorption by up to 0.03 eV (1.9%), a wider cell (where the site was the same) by 0.01 eV (0.7%), and more held layers by 0.05 eV (3.6%), where the percentages are of those energies' mean size. The film is taken to be this form of the crystal, though it may grow in another, or be amorphous.", "method": "Plane-wave PAW DFT. rev-vdW-DF2 made the structures and vibrations, from starts that learned potentials proposed, and r²SCAN+rVV10, optB88-vdW and RPBE are single points on those structures. optB88-vdW is close kin to rev-vdW-DF2, so their agreement shows little, and RPBE has no dispersion, so it binds large fragments too weakly. A star marks what is adsorbed. Each fragment is alone in its cell on a clean face, where a film that grows is crowded and rough. Energies are electronic, with no zero-point energy unless they say so. The slab is Al66Zr18, with its lowest 48 atoms held, in a cell of 1.47 nm² by 25 Å, with a dipole correction. Its k-mesh is 2×2 shifted for structures and 3×3 shifted for energies, which are extrapolated from a Gaussian smearing of 0.2 eV. Each energy had a search for lower electronic states. rev-vdW-DF2's also tested for a magnet, and the other methods have spin only where it found one. Free molecules and solids were relaxed in rev-vdW-DF2 too, in cells and meshes of their own, and each method has one cutoff for them and the slab. Atoms count as bonded within 1.22 times the sum of their covalent radii plus 0.1 Å, and hollows of different stacking aren't told apart. Wavenumbers are with the slab held still, so by the reduced mass the stretch of a bond to one of its atoms is too low, by up to about half where that atom is much the lighter.", "search": "The learned potential PET-MAD relaxed 40 starts, which were made by docking it at random sites. It then tried 16 changes to the lowest. Another learned potential relaxed 96 more starts. DFT relaxed 5 of the proposed structures.", "known_errors": ["Against 9 binding energies of H, O and small molecules on Ru, Rh and Ir, derived from measurements, the mean absolute error was 0.33 eV (29% of the mean size) in rev-vdW-DF2, 0.49 (43%) in r²SCAN+rVV10, 0.33 (29%) in optB88-vdW and 0.29 (25%) in RPBE. In rev-vdW-DF2, all of them were too strong. RPBE's error is mostly that of NH₃ and two alkanes, which it binds too weakly or not at all. In rev-vdW-DF2, 7 differences between them of over 0.2 eV (0.61 on average) were 25% off, and 100% had the right sign. So rev-vdW-DF2 missed our pass mark (0.2 eV and 25%, with differences under 50% off and 85% right in sign). Trends between faces are barely tested. No measured case had a halogen, a precursor or a large ligand, or was on Mo or a compound.", "In all 26 whole reactions that were checked against tabulated enthalpies (of metal halides, carbonyls and RuO₄), all four methods put the way from the gaseous precursor to the film too far uphill, by a mean 1.6 to 1.9 eV a molecule (47% to 57% of the mean size). Their spread doesn't show this error, and how it's shared among the steps is unknown.", "A random 75 early fragments were searched again, about three times as hard and from another seed. In rev-vdW-DF2 that found a state over 0.1 eV lower (3% of a mean formation energy) in 6 of them, by at most 0.8 eV. The larger ones among them had had about 50 to 65 starts on PET-MAD, where later ones have 112."], "first_starts_that_became_something_else_on_PET-MAD": {"AlHBr* + H*": 12, "AlBr* + 2 H*": 1, "AlH2* + Br*": 1}, "adsorption_energy_eV": {"reaction": "AlH2Br(g) → AlH2Br*", "rev-vdW-DF2": -2.21, "r²SCAN+rVV10": -2.45, "optB88-vdW": -2.15, "RPBE": -1.72, "range": "0.73 eV, 34% of their mean size (0.30 eV without RPBE)", "signs": "agree"}, "formation_energy_eV": {"reaction": "Al(solid) + HBr(g) + 0.5 H2(g) → AlH2Br*", "rev-vdW-DF2": -2.38, "r²SCAN+rVV10": -2.55, "optB88-vdW": -2.53, "RPBE": -1.93, "range": "0.62 eV, 26% of their mean size (0.17 eV without RPBE)", "signs": "agree"}, "desorption": {"about": "Whole, by detailed balance with an ideal gas, assuming that every collision sticks with no barrier, on 15 sites a nm². It may react sooner. The adsorbate's atoms vibrate harmonically on a rigid slab, with imaginary modes and those under 50 cm⁻¹ raised to that, which understates the entropy of what is loosely bound.", "°C": [200, 300, 400], "rev-vdW-DF2_zero_point_change_on_adsorbing_eV": 0.05, "free_energy_of_adsorption_at_10_Pa_eV": {"rev-vdW-DF2": [-0.89, -0.62, -0.36], "r²SCAN+rVV10": [-1.13, -0.87, -0.61], "optB88-vdW": [-0.83, -0.57, -0.31], "RPBE": [-0.4, -0.14, 0.13]}, "log10_rate_constant_per_s": {"rev-vdW-DF2": [-5.5, -1.6, 1.1], "r²SCAN+rVV10": [-8.2, -3.8, -0.7], "optB88-vdW": [-5.0, -1.2, 1.5], "RPBE": [-0.4, 2.7, 4.8], "range": [7.8, 6.5, 5.5], "range_without_RPBE": [3.2, 2.6, 2.2]}}, "in_rev-vdW-DF2": {"bonded": "Al to 2 Al and 1 Zr; H to 1 Al (×2)", "bonds_to_the_slab_Å": {"Al1–Al(s)": [2.64, 2.64], "Al1–Zr(s)": [2.84], "H3–Al(s)": [1.76], "H4–Al(s)": [1.76]}, "own_bonds_Å": {"Al1–Br2": 2.32, "Al1–H3": 1.79, "Al1–H4": 1.79}, "bader_charge_e": -1.19, "bader_charges_e": {"Al1": 1.26, "Br2": -0.78, "H3": -0.84, "H4": -0.84}, "work_function_eV": {"clean": 4.21, "with_it": 4.58}, "d_band_centre_of_the_bonded_atoms_when_clean_eV": 1.24, "largest_move_of_a_slab_atom_Å": 0.11, "wavenumbers_cm-1": "22 34 118 176 199 418 529 649 1049 1123 1240 1283", "poses_and_their_eV_above_it_on_the_structures_mesh": [["Al to 2 Al and 1 Zr; H to 1 Al (×2)", 0.0], ["Al to 2 Al and 1 Zr; H to 1 Al (×2)", 0.06], ["Al to 4 Al and 1 Zr; H to 1 Al (×2)", 0.08], ["Al to 3 Al and 1 Zr; Br to 1 Al; H to 1 Al", 0.11]], "structure_Å": "Al1 0.00 0.00 1.32; Br2 1.11 -1.09 3.04; H3 -1.74 0.00 1.73; H4 -0.03 1.74 1.73; Zr(s) 0.21 -0.20 -1.51; Al(s) -0.28 2.32 0.09; Al(s) -2.32 0.24 0.09"}, "run_times": ["a search for a fragment's poses with the learned potential PET-MAD (88 atoms): 297 s on 16 vCPUs (Intel Xeon).", "relaxations with a learned potential, and not DFT (88 atoms): 16 s on one shared H100.", "rev-vdW-DF2 relaxation of a slab, 6 runs (84 to 88 atoms): 34 to 182 s each on 16 vCPUs (AMD EPYC, Intel Xeon).", "rev-vdW-DF2 single point on a slab, with a search for lower electronic states, 4 runs (84 to 88 atoms): 63 to 540 s each on 16 vCPUs (AMD EPYC, Intel Xeon).", "r²SCAN+rVV10 single point on a slab, with a search for lower electronic states, 2 runs (84 to 88 atoms): 91 to 99 s each on 16 vCPUs (AMD EPYC).", "optB88-vdW single point on a slab, with a search for lower electronic states, 2 runs (84 to 88 atoms): 52 to 56 s each on 16 vCPUs (AMD EPYC, Intel Xeon).", "RPBE single point on a slab, with a search for lower electronic states, 2 runs (84 to 88 atoms): 29 to 31 s each on 16 vCPUs (AMD EPYC).", "rev-vdW-DF2 force constants of an adsorbate by finite differences in the DFT code (88 atoms): 631 s on 16 vCPUs (Intel Xeon)."]}